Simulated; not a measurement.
{"formula": "Ag2FeGeSe4", "space_group": "Pmn2_1", "property": "band gap and magnetic moments under pressure", "method": {"name": "r²SCAN, from cells of slightly less and more volume with the shape and atoms relaxed, at 0 K", "program": "dft", "known_error": "In our tests of r²SCAN on nine mostly stiff crystals without moments, the gap's dE/d ln V was on average 1.0 eV from the measured one and its dE/dP 7 meV per GPa, though a soft crystal's error per GPa can be many times that, and those tests say nothing of a magnet's slopes."}, "notes": ["The remaining notes are on the crystal's structure and ground state.", "r²SCAN can choose the wrong magnetic order, or give one to a crystal that really has none."], "caution": "The crystal's structure or ground state is in some doubt; see the notes after the results.", "values": {"gap_slope_with_pressure_meV_per_GPa": 37.0, "gap_slope_with_log_volume_eV": -1.94, "least_direct_gap_slope_with_log_volume_eV": -2.12, "log_moment_slope_with_log_volume": 0.14, "hydrostatic_bulk_modulus_GPa": 52.5}, "structure": {"cell": {"a": 7.962, "b": 7.293, "c": 6.824}, "sites": [["Ag", "4b", 0.2431, 0.1775, 0], ["Fe", "2a", 0, 0.3468, 0.4731], ["Ge", "2a", 0, 0.6626, 0.9816], ["Se", "2a", 0, 0.3674, 0.8316], ["Se", "2a", 0, 0.6487, 0.3323], ["Se", "4b", 0.2526, 0.1713, 0.3828]], "relaxed_in": "r²SCAN", "starting_structure": "a calculated one from the Materials Cloud three-dimensional crystals database, as copied in the data set Massive Atomic Diversity"}, "ground_state": {"method": "r²SCAN", "program": "dft", "energy_above_hull_meV_per_atom": 19, "band_gap_eV": 0.56, "magnetic_order": "antiferromagnetic"}, "notes_on_the_results": {"notes": ["With 2% less and more volume (steps of 0.02 in ln V), and the shape and atoms relaxed, in the same magnetic order, the pressure changes by +1.09 and −1.01 GPa, which is a bulk modulus of 52.5 GPa. Each 1% of volume changes a by 0.41%, b by 0.33% and c by 0.26%.", "The r²SCAN gap changes by +39 meV when squeezed and by −39 meV when stretched, so dE/d ln V is −1.94 eV and dE/dP is 37.0 meV per GPa.", "The least direct gap changes by +43 meV when squeezed and by −42 meV when stretched, so its dE/d ln V is −2.12 eV and its dE/dP is 40.4 meV per GPa.", "The integral of the spin density's size, which is 0.49 μB per atom, changes by −0.29% when squeezed and by +0.28% when stretched, so d ln m/d ln V is 0.14.", "The remaining notes are on the crystal's structure and ground state.", "Without a U, the gap in r²SCAN of a compound with moments on an open d shell can be several times too narrow."]}, "run_times": {"this_property": ["r²SCAN relaxation in a fixed cell, 9 runs (32 atoms, 54 k-points, spin-polarised): from 1.7 min (1 step) to 3.7 min (5 steps) on 16 vCPUs (AMD EPYC), summing to 25 min.", "r²SCAN single point with band energies, 3 runs (32 atoms, 54 k-points, bands at 23 k-points, spin-polarised): 97 s to 1.7 min each on 16 vCPUs (AMD EPYC), summing to 5.0 min.", "Together these used 8.0 vCPU-hours."]}}